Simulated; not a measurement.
{"formula": "Zr6RhIn", "space_group": "R-3", "property": "plasma frequency and Fermi velocity", "method": {"name": "r²SCAN", "program": "The DFT code and BoltzTraP2 26.3.1", "known_error": "In our tests on 28 metals, its plasma frequencies missed the measured ones by 13% in the median and were mostly too high, most of all in the magnets Fe and FeSn, at 1.7 and 2.6 times the measured."}, "notes": ["BoltzTraP2 interpolated the bands from 1650 irreducible k-points. The sums over the Fermi surface are at 300 K, without spin–orbit coupling. The plasma frequency is Drude's, unscreened. All electrons are taken to have one mean free path λ, which isn't calculated. Correlations that make electrons heavier are left out."], "values": {"plasma_frequency_eV": 3.02, "rms_fermi_velocity_1e5_m_per_s": 2.67, "resistivity_times_mean_free_path_1e-16_ohm_m2": 15.8, "lowest_plasma_frequency_eV": 2.8, "highest_plasma_frequency_eV": 3.12, "resistivity_times_mean_free_path_along_best_axis_1e-16_ohm_m2": 15.1, "resistivity_times_mean_free_path_along_worst_axis_1e-16_ohm_m2": 17.2}, "structure": {"cell": {"a": 8.143, "c": 8.967}, "sites": [["Zr", "18f", 0.0134, 0.2434, 0.2236], ["Rh", "3a", 0, 0, 0], ["In", "3b", 0, 0, 0.5]], "relaxed_in": "r²SCAN", "starting_structure": "a calculated one from the Alexandria database"}, "ground_state": {"method": "r²SCAN", "program": "dft", "energy_above_hull_meV_per_atom": 67, "magnetic_order": "none"}, "notes_on_the_results": {"notes": ["The plasma frequency is 3.12 eV in the ab plane and 2.80 along c, with a root mean square of 3.02. On their own k-mesh, these sums have 1.05 states per eV and atom at the Fermi level.", "The resistivity times λ is 15.1 × 10⁻¹⁶ Ω m² in the ab plane and 17.2 along c, with a harmonic mean of 15.8."]}, "run_times": {"this_property": ["r²SCAN single point with band energies (8 atoms, 250 k-points, bands at 78 k-points): 18 s on 4 vCPUs (AMD EPYC).", "r²SCAN single point with band energies, 6 runs (8 atoms, 250 k-points): from 11 s (bands at 222 k-points) to 55 s (bands at 1,650 k-points) on 16 vCPUs (AMD EPYC), summing to 2.1 min.", "BoltzTraP2, band interpolation and Boltzmann transport, 4 runs (8 atoms, 6 bands): from 4 s (78 irreducible k-points) to 12 s (1,650 irreducible k-points) on 4 vCPUs (Intel Xeon), summing to 25 s.", "Together these used 36 vCPU-minutes."]}}